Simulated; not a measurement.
{"formula": "NaI", "space_group": "Fm-3m", "property": "the elastic constants, and the bulk, shear and Young's moduli", "method": {"name": "small strains, starting from the crystal as relaxed in r²SCAN+D4", "program": "our DFT code", "run_in": "r²SCAN+D4", "as_run": ["Our DFT code strained the relaxed crystal, in r²SCAN+D4."], "in_general": "The cell is strained slightly along each independent direction, its atoms are relaxed, and the elastic constants are read from the stresses, in the ground state's own method and magnetic order. The moduli are Hill's means for a dense polycrystal at 0 K. They say how a perfect crystal gives at first, and nothing of when it yields or breaks. Our DFT code, VASP or ABINIT gives the forces and stresses, and our own scripts fit the constants to them. Outside our DFT code they also relax the atoms, and they correct VASP's stress for its cutoff."}, "notes": ["Our DFT code strained the relaxed crystal, in r²SCAN+D4."], "values": {"bulk_modulus_in_GPa": 18, "shear_modulus_in_GPa": 11, "Young's_modulus_in_GPa": 26}, "structure": {"cell": {"a": 6.43}, "sites": [["Na", "4a", 0, 0, 0], ["I", "4b", 0.5, 0.5, 0.5]], "relaxed_in": "r²SCAN+D4", "starting_structure": "a measured one from the Crystallography Open Database"}, "notes_on_the_results": {"notes": ["Elastic constants in GPa (atoms relaxed under strains of about 1%): C₁₁ = 37.8, C₁₂ = 8.0, C₄₄ = 8.3.", "A polycrystal, by Hill's mean: bulk modulus 17.9 GPa, shear modulus 10.5 GPa, Young's modulus 26.4 GPa, Poisson's ratio 0.25.", "A scan of these strained cells with the program dftd4 found no sharp step in D4."]}, "run_times": {"this_calculation": ["Our DFT code, r²SCAN+D4 relaxation in a fixed cell for the elastic constants, 3 runs (2 atoms, 7×7×7 k-mesh, 1 step): 1 to 4 s each on 4 vCPUs, summing to 9 s.", "dftd4, D4 dispersion coefficients under strain (2 atoms): 1 s on 4 vCPUs (AMD EPYC).", "Together these used 40 vCPU-seconds."]}}